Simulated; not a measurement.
{"formula": "Pb6B10O21", "space_group": "P-1", "property": "relaxed structure and formation energy", "method": {"name": "r²SCAN", "program": "dft", "known_error": "On oxides and halides in our tests, it missed measured formation enthalpies by 0.07 eV per atom and volumes by 1% on average. Its competing phases and elements may have used any of our builds. Put on one zero, their energies agreed within 0.13 meV per atom in nine of ten, but about one magnetic run in fifty ended in another state."}, "notes": ["A learned potential took the relaxation's first steps, and DFT finished it. No distortion of lower symmetry was looked for, except any that an order of spins or orbitals brings, so the crystal may be unstable against one.", "The values with spin–orbit coupling rest on a further run, with no atom moved. All the others leave it out. In our tests on four compounds of Pb, formation energies lay 0.12 eV per atom below measured enthalpies on average without the coupling, and 0.03 below with it.", "The hull is built from a list of measured and predicted phases of these elements, in the same method. Most of those were relaxed by a learned potential and then loosely by DFT, which in a few left the potential's cell as it was.", "Without spin–orbit coupling, which lowers free atoms of Tl, Pb, Bi and Po, the cohesive energy is too high.", "A label such as Pb1 counts that element's sites, in the structure's order.", "The formation energy is relative to fcc Pb, α-rhombohedral B and O₂ molecules.", "Our list of phases has no other structure of this formula, so none was compared.", "The gap in r²SCAN is typically 20 to 30% too narrow, by our tests.", "With spin–orbit coupling a gap in r²SCAN is usually too narrow, so it needn't be nearer the real one than the gap without."], "values": {"formation_energy_eV_per_atom": -2.214, "energy_above_hull_meV_per_atom": 1, "cohesive_energy_eV_per_atom": 5.96, "band_gap_eV": 3.62, "gap_is_direct": false, "least_direct_gap_eV": 4.09, "density_g_per_cm3": 6.09, "volume_Å3_per_atom": 12.44, "magnetic_order": "none", "formation_energy_with_spin_orbit_eV_per_atom": -2.163, "band_gap_with_spin_orbit_eV": 3.4, "least_direct_gap_with_spin_orbit_eV": 3.86, "dimensions_of_bonding": 3, "is_polar": false, "nearest_neighbours_Å": {"B–O": 1.34, "Pb–O": 2.25}, "neighbours": {"Pb1": "6 O (3 at 2.25 to 2.43 and 3 at 2.82 to 2.92 Å) [2 more O at 3.24 to 3.31 Å]", "Pb2": "5 O (4 at 2.30 to 2.47 and 1 at 3.00 Å) [3 more O at 3.21 to 3.23 Å]", "Pb3": "6 O at 2.30 to 2.96 Å [1 more O at 3.31 Å]", "B1 and B4": "4 O at 1.44 to 1.52 Å", "B2, B3 and B5": "3 O at 1.34 to 1.40 Å", "O1": "2 B at 1.38 Å (180° apart)", "O2, O4 and O9": "1 B at 1.36 to 1.44 Å and 3 Pb (2 at 2.25 to 2.47 and 1 at 2.75 to 3.00 Å)", "O3": "2 B at 1.37 and 1.49 Å (119° apart) and 1 Pb at 2.87 Å", "O5": "2 B at 1.39 and 1.52 Å (120° apart) and 2 Pb at 2.82 and 2.83 Å", "O6": "2 B at 1.38 and 1.44 Å (126° apart)", "O7, O8 and O11": "2 B at 1.40 to 1.51 Å (114 to 121° apart) and 1 Pb at 2.42 to 2.53 Å", "O10": "1 B at 1.34 Å and 2 Pb at 2.31 and 2.92 Å"}, "shortest_distances_of_other_pairs_Å": {"Pb–B": 2.92, "Pb–Pb": 3.56}, "lowest_mixture_of_other_formulas": [{"formula": "Pb2B2O5", "space_group": "P1", "share_of_atoms": 0.568, "formation_energy_eV_per_atom": -2.056, "structure_is_from": "the Materials Project"}, {"formula": "PbB4O7", "space_group": "Pmn2_1", "share_of_atoms": 0.432, "formation_energy_eV_per_atom": -2.424, "structure_is_from": "the Materials Project"}], "energy_above_that_mixture_meV_per_atom": 1}, "measured": ["Measured at an unlisted temperature: a = 6.833 Å, b = 6.969 Å, c = 11.125 Å, α = 82.43°, β = 78.00° and γ = 61.04° (Krogh-Moe and Wold-Hansen, Acta Crystallographica B, 1973; COD 2105419). The relaxed volume is 1.6% larger. In the measured cell, the relaxed fractional coordinates put every atom within 0.08 Å of its measured place.", "Measured: volume 12.25 Å³/atom (diffraction)."], "structure": {"cell": {"a": 6.848, "b": 7.007, "c": 11.185, "alpha": 82.92, "beta": 78.3, "gamma": 61.16}, "sites": [["Pb", "2i", 0.0344, 0.7608, 0.5898], ["Pb", "2i", 0.241, 0.2638, 0.064], ["Pb", "2i", 0.3438, 0.1433, 0.6986], ["B", "2i", 0.1674, 0.5344, 0.2979], ["B", "2i", 0.2179, 0.869, 0.9451], ["B", "2i", 0.2768, 0.8255, 0.2415], ["B", "2i", 0.4444, 0.5672, 0.796], ["B", "2i", 0.4727, 0.3291, 0.4272], ["O", "1a", 0, 0, 0], ["O", "2i", 0.0312, 0.4816, 0.7112], ["O", "2i", 0.1135, 0.7674, 0.2938], ["O", "2i", 0.2328, 0.0375, 0.2379], ["O", "2i", 0.2455, 0.4286, 0.4179], ["O", "2i", 0.2604, 0.6828, 0.8919], ["O", "2i", 0.3519, 0.4227, 0.2002], ["O", "2i", 0.3717, 0.6641, 0.6739], ["O", "2i", 0.3737, 0.9359, 0.9455], ["O", "2i", 0.4475, 0.7778, 0.471], ["O", "2i", 0.4989, 0.6697, 0.2001]], "relaxed_in": "r²SCAN", "before_relaxation": {"source": "a measured one from the Crystallography Open Database", "space_group": "P-1", "cell": {"a": 6.833, "b": 6.969, "c": 11.125, "alpha": 82.43, "beta": 78, "gamma": 61.04}, "sites": [["Pb", "2i", 0.0313, 0.7618, 0.5904], ["Pb", "2i", 0.244, 0.2674, 0.0615], ["Pb", "2i", 0.3426, 0.1405, 0.6978], ["B", "2i", 0.1702, 0.5306, 0.2976], ["B", "2i", 0.2203, 0.8737, 0.9437], ["B", "2i", 0.2678, 0.8371, 0.2417], ["B", "2i", 0.4433, 0.5657, 0.7974], ["B", "2i", 0.4788, 0.3339, 0.4262], ["O", "1a", 0, 0, 0], ["O", "2i", 0.0315, 0.4806, 0.7112], ["O", "2i", 0.1137, 0.7676, 0.2944], ["O", "2i", 0.2333, 0.0447, 0.2354], ["O", "2i", 0.2426, 0.4317, 0.4196], ["O", "2i", 0.2615, 0.6795, 0.892], ["O", "2i", 0.3513, 0.4214, 0.1981], ["O", "2i", 0.3694, 0.6627, 0.6766], ["O", "2i", 0.3695, 0.9347, 0.946], ["O", "2i", 0.445, 0.7804, 0.4671], ["O", "2i", 0.489, 0.6789, 0.2012]]}}, "notes_on_the_results": {"notes": ["Through its 6 O, Pb1 shares edges with 2 Pb and 2 B, and corners with 3 Pb (Pb–O–Pb 107 to 150°) and 5 B. Through its 5 O, Pb2 shares edges with 3 Pb and 1 B, and corners with 2 Pb (Pb–O–Pb 99 to 128°) and 4 B. Through its 6 O, Pb3 shares edges with 1 Pb and 2 B, and corners with 5 Pb (Pb–O–Pb 99 to 150°) and 4 B. Through its 3 to 4 O, each B shares edges with 0 to 3 Pb, and corners with 1 to 3 Pb and 2 to 4 B (B–O–B 114 to 180°).", "The relaxed crystal is itself among the listed phases, one from the Materials Project, and the Materials Project or the COD lists a sample in its space group.", "No moments survive from a start with parallel spins.", "The band gap is indirect, from Γ to the zone-boundary point k = (0.5, 0, 0). The least direct gap lies at a point near k = (0.45, −0.1, 0.22). Here k is in the reciprocal axes of the conventional cell."]}, "run_times": {"relaxation_and_ground_state": ["The learned potential PET-MAD, first guess at the structure, which DFT may not use (37 atoms): 19 s on 4 vCPUs (Intel Xeon).", "r²SCAN single point, 3 runs (37 atoms): from 8 s (18 k-points) to 24 s (108 k-points) on 16 vCPUs (AMD EPYC), summing to 46 s.", "r²SCAN relaxation (37 atoms, 24 k-points, 7 steps): 21 s on 16 vCPUs (AMD EPYC).", "r²SCAN single point with band energies, 3 runs (37 atoms, 24 k-points): from 17 s (bands at 30 k-points) to 29 s (bands at 86 k-points) on 16 vCPUs (AMD EPYC), summing to 64 s.", "r²SCAN+SOC single point with band energies, 2 runs (37 atoms, 18 k-points): 30 s (bands at 14 k-points) and 32 s (with a search for the band edges over many further k-points) on 16 vCPUs (AMD EPYC).", "Together these used 53 vCPU-minutes."]}}